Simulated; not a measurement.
{"material": "amorphous Ge₃₂Te₅₀S₁₈", "family": "infrared chalcogenide glasses", "design": {"base": "Te", "second": "S", "second_percent": 18, "third": "Ge", "third_percent": 32, "fourth": null, "fourth_percent": 0}, "nominal_atomic_percent": {"Ge": 32.0, "S": 18.0, "Te": 50.0}, "method": "A learned potential (a NEP) cooled 6 melts of about 100 atoms (starting temperature 1200 K) at 0.7 K/ps, under 0.3 GPa, and another, PET-MAD, annealed them. r²SCAN+rVV10 then relaxed each glass's atoms and volume at 0 K. The melts were cooled under a load, which was chosen to bring six trial glasses near their measured densities. So fast a quench leaves more disorder than a real glass has, and the composition may really crystallise or unmix. The cells were relaxed in r²SCAN+rVV10 at one k-point, without spin, first by VASP and then more tightly by our DFT code, which moved a cell's atoms by up to 0.25 Å. The density, the neighbours, the spectrum and HSE06's levels are our DFT code's, of the cells as it left them. The moduli, the formation energy and any dielectric constant are VASP's, of the cells as VASP had left them. A cell counts as relaxed if no force is over 0.15 eV/Å. A learned potential proposes how the ions follow a strain or a field, and directions in which it slides are pinned. That can leave one cell's modulus a fifth too high. The moduli are Voigt's averages, an upper bound. Neighbours are counted within 0.4 Å of the sum of their covalent radii but not across four-membered rings, and their means are over the atoms. The mean bond length averages each kind of bond's median. The formation energy is from the elements' crystals and molecules, whose runs had their own cutoff and k-meshes, with no correction. The electrons' responses are plain r²SCAN's. The spectrum is our DFT code's, of independent electrons on a 2×2×2 mesh, with the empty bands raised by HSE06's shift. Tauc's line is fitted where α is 100,000 to 400,000 per cm. The index is at 1550 nm, from that spectrum alone. The index leaves out the defects' absorption, below the Tauc gap or under 0.25 eV in r²SCAN. A nearly gapless cell's index can be a fifth from the others'. The gap between a cell's HSE06 levels is left out where its gap at Γ in r²SCAN+rVV10 is under 0.25 eV, as such a cell may have a lower state with spin. In plain r²SCAN the mean gap of the cells whose HSE06 gaps are given is 0.38 eV at Γ, but 0.21 eV on the spectrum's mesh, so a gap at Γ can overstate a cell's band gap.", "check_against_measurements": {"summary": "Against measurements on chalcogenide films and glasses, this method's mean error, and its root-mean-square error in a change, were: density 3% low and 4% (32 cases, and 1 with no value); Young's modulus 14% low and 20% (32 cases); index 7% high and 11% (18 cases); dielectric constant κ 4% high and 24% (8 cases, and 2 with no value); Tauc gap 22% low and 29% (27 cases). Over amorphous materials of all sorts, they were 1% high and 2% for 50 bond lengths, and 1% high and 13% for 53 coordination numbers. Between like materials the Tauc gap did no better than predicting no change. There were too few cases to judge dielectric constant κ. No formation energy or thermal conductivity was compared. The check didn't have our DFT code's relaxation, spectra and levels, so the errors with those are untested.", "properties": {"density": {"bar": "met", "least_change_taken_as_resolved": "10%"}, "Young's modulus": {"bar": "missed, with an error in a change of 20%, against a bar of 13% and 44% for predicting no change", "least_change_taken_as_resolved": "22%"}, "refractive index": {"bar": "missed, with an error in a change of 11%, against a bar of 3.5% and 22% for predicting no change", "least_change_taken_as_resolved": "13%"}, "mean bond length": {"bar": "missed, with an error in a change of 2.7% among films, against a bar of 2% and 22% for predicting no change", "least_change_taken_as_resolved": "4%"}, "mean coordination number": {"bar": "missed, with an error in a change of 13% (15% among films), against a bar of 10% and 69% for predicting no change", "least_change_taken_as_resolved": "17%"}}, "failed": {"Tauc gap, between like materials": "an error in a change of 29%, against a bar of 9% and 24% for predicting no change"}}, "density_g_per_cm3": {"mean": 4.86, "standard_error": 0.026, "cells": 6}, "youngs_modulus_gpa": null, "refractive_index": {"mean": 3.729, "standard_error": 0.067, "cells": 6}, "tauc_gap_ev": {"mean": 0.644, "standard_error": 0.039, "cells": 6}, "mean_coordination": {"mean": 2.66, "standard_error": 0.01, "cells": 6}, "mean_bond_length_angstrom": {"mean": 2.55, "standard_error": 0.006, "cells": 6}, "formation_energy_ev_per_atom": {"mean": -0.023, "standard_error": 0.002, "cells": 6}, "reuss_lower_bound_on_youngs_modulus_gpa": null, "neighbours": {"Ge": {"Ge": {"number": 0.344, "median_distance_angstrom": 2.518}, "S": {"number": 1.12, "median_distance_angstrom": 2.251}, "Te": {"number": 2.255, "median_distance_angstrom": 2.632}}, "S": {"Ge": {"number": 1.991, "median_distance_angstrom": 2.251}, "Te": {"number": 0.028, "median_distance_angstrom": 2.586}}, "Te": {"Ge": {"number": 1.443, "median_distance_angstrom": 2.632}, "Te": {"number": 0.76, "median_distance_angstrom": 2.81}}}, "spectrum": {"note": "Near and below the gap it includes the defect states that so fast a quench leaves. There one cell's transition can dominate, and so coarse a mesh can exaggerate it. Points that those lowest transitions dominate are left out.", "photon_energy_ev": [0.1, 1.1, 1.6, 2.1, 2.6, 3.1, 3.6], "epsilon_2": [0.0, 4.071, 7.381, 9.848, 10.649, 10.47, 10.192]}, "each_cells_hse06_gap_between_levels_at_gamma_ev": [null, null, 0.435, 0.473, 0.853, null], "hse06_shift_of_the_spectrum_ev": 0.322, "each_cells_refractive_index": [3.882, 3.426, 3.676, 3.718, 3.816, 3.868], "notes_on_the_results": {"why_null": "Values of youngs_modulus_gpa and reuss_lower_bound_on_youngs_modulus_gpa that aren't known to be sound are left out.", "remarks": ["Cell 1 gave no response to a field. As VASP had left it, its gap in r²SCAN is under 0.25 eV, which is too narrow for a finite field.", "Cell 2 gave no response to a field. As VASP had left it, its gap in r²SCAN is under 0.25 eV, which is too narrow for a finite field.", "Cell 3 gave no response to a field. As VASP had left it, its gap in r²SCAN is under 0.25 eV, which is too narrow for a finite field.", "Cell 4 gave no response to a field. As VASP had left it, its gap in r²SCAN is under 0.25 eV, which is too narrow for a finite field.", "HSE06's highest filled and lowest empty levels at Γ may be a defect's.", "HSE06's shift is how much further apart it puts the six levels on each side of the gap, on average, than r²SCAN does.", "Tauc's line is fitted to the cells' mean r²SCAN spectrum of independent electrons, raised by HSE06's shift, where α is 100,000 to 400,000 cm⁻¹.", "The cells that have a spectrum have a mean density of 4.860 g/cm³.", "These cells' mean spectrum absorbs at the index's wavelength (α is about 30,000 cm⁻¹), so that figure is the real part."]}, "run_times": ["melt and quench on a learned NEP in LAMMPS, and an anneal on PET-MAD-S 1.6, 6 runs (100 atoms): 973 to 1,329 s each on 4 vCPUs (AMD EPYC).", "r²SCAN+rVV10 relaxation in our DFT code, 6 runs (100 atoms): 90 to 157 s each on 8 vCPUs (AMD EPYC).", "r²SCAN optical spectrum and HSE06 levels in our DFT code, 6 runs (100 atoms): 110 to 304 s each on 16 vCPUs (AMD EPYC, Intel Xeon)."]}